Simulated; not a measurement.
{"formula": "Rb2HoBiS4", "space_group": "P2/m", "property": "relaxed structure and formation energy", "method": {"name": "r²SCAN+rVV10", "program": "our DFT code"}, "notes": ["A learned potential took the relaxation's first steps, and DFT finished it. No distortion of lower symmetry was looked for, except any that an order of spins or orbitals brings, so the crystal may be unstable against one.", "The hull is built from a list of measured and predicted phases of these elements, in the same method. Most of those were relaxed by a learned potential and then loosely by DFT, which in a few left the potential's cell as it was.", "A label such as Rb1 counts that element's sites, in the structure's order.", "The formation energy is relative to bcc Rb, hcp Ho (taken without spin, though weak 5d moments would lower that metal by about 20 meV per atom in r²SCAN with 4f frozen), rhombohedral Bi and orthorhombic S₈.", "Our list of phases has no other structure of this formula, so none was compared.", "Ho is calculated as trivalent, with its 4f electrons held in the core, so their moment and levels are left out. Its PAW file is pslibrary's, regenerated with an added f projector that was set by agreement with VASP.", "Holding 4f in the core leaves false steps in formation energy from one lanthanide to the next. The energy above the hull mostly cancels these steps. A frozen 4f shell overstates the lanthanides' contraction. In our r²SCAN tests against measured cells, insulators' volumes were typically 2% too large with Pr or Nd and 1 to 2% too small with Dy to Tm, against 0.5% too large with Y, La or Lu.", "Without spin–orbit coupling, the gap in r²SCAN+rVV10 of a compound of Pb, Bi or Po can be far wider than the real one, as it is in PbTe and Bi₂Te₃."], "values": {"formation_energy_eV_per_atom": -1.56, "energy_above_hull_meV_per_atom": 0, "band_gap_eV": 2.4, "gap_is_direct": false, "least_direct_gap_eV": 2.6, "density_g_per_cm3": 5.09, "volume_Å3_per_atom": 27.46, "magnetic_order_without_4f_moments": "none", "dimensions_of_bonding": 3, "is_polar": false, "nearest_neighbours_Å": {"Ho–S": 2.75, "Bi–S": 2.83, "Rb–S": 3.26}, "neighbours": {"Rb1": "6 S (4 at 3.26 and 2 at 3.27 Å) [RbS₆ octahedron, angles 75 to 105°]", "Rb2": "6 S at 3.33 Å [RbS₆ octahedron, angles 75 to 105°]", "Ho": "6 S (2 at 2.75 and 4 at 2.76 Å) [HoS₆ octahedron, angles 85 to 95°]", "Bi": "6 S at 2.83 Å [BiS₆ octahedron, angles 84 to 96°]", "S1": "2 Ho at 2.76 Å, 1 Bi at 2.83 Å and 3 Rb (1 at 3.27 and 2 at 3.33 Å)", "S2": "1 Ho at 2.75 Å, 2 Bi at 2.83 Å and 3 Rb (2 at 3.26 and 1 at 3.33 Å)"}, "lowest_mixture_of_other_formulas": [{"formula": "RbBiS2", "space_group": "R-3m", "share_of_atoms": 0.5, "formation_energy_eV_per_atom": -0.934, "structure_is_from": "the Materials Project"}, {"formula": "RbHoS2", "space_group": "R-3m", "share_of_atoms": 0.5, "formation_energy_eV_per_atom": -2.183, "structure_is_from": "the Materials Project"}], "energy_above_that_mixture_meV_per_atom": -2}, "structure": {"cell": {"a": 7.101, "b": 4.068, "c": 7.954, "beta": 107}, "sites": [["Rb", "1a", 0, 0, 0], ["Rb", "1e", 0.5, 0.5, 0], ["Ho", "1f", 0, 0.5, 0.5], ["Bi", "1g", 0.5, 0, 0.5], ["S", "2m", 0.2234, 0, 0.6947], ["S", "2n", 0.2577, 0.5, 0.3005]], "relaxed_in": "r²SCAN+rVV10", "before_relaxation": {"source": "a calculated one from the Alexandria database", "space_group": "P2/m", "cell": {"a": 7.183, "b": 4.123, "c": 8.04, "beta": 107.07}, "sites": [["Rb", "1a", 0, 0, 0], ["Rb", "1e", 0.5, 0.5, 0], ["Ho", "1f", 0, 0.5, 0.5], ["Bi", "1g", 0.5, 0, 0.5], ["S", "2m", 0.2224, 0, 0.6927], ["S", "2n", 0.2582, 0.5, 0.3026]]}}, "notes_on_the_results": {"notes": ["Through its 6 S, Ho shares edges with 2 Ho and 4 Bi. Through its 6 S, Bi shares edges with 4 Ho and 2 Bi. That count leaves out Rb.", "No moments survive from a start with parallel spins.", "The band gap is indirect, from the zone-boundary point k = (0, 0.5, 0.5) to the zone-boundary point k = (0, 0, 0.5). The least direct gap lies at the zone-boundary point k = (0.5, 0, 0). Here k is in the reciprocal axes of the conventional cell.", "A further run with spin–orbit coupling gave no result, since in it the electrons did not reach self-consistency."], "on_the_method": {"known_error": "On compounds with a large volume per atom in our tests, it missed measured formation enthalpies by 0.06 eV per atom and volumes by 1.7% on average. Its competing phases and elements may have used any of our builds. Put on one zero, their energies agreed within 0.13 meV per atom in nine of ten, but about one magnetic run in fifty ended in another state."}}, "run_times": {"relaxation_and_ground_state": ["The learned potential PET-OMat, first guess at the structure, which DFT may not use (8 atoms): 6 s on 4 vCPUs (AMD EPYC).", "Our DFT code, r²SCAN+rVV10 single point, 2 runs (8 atoms): 14 s (48 k-points, spin-polarised) and 15 s (168 k-points) on 4 vCPUs (Intel Xeon).", "Our DFT code, r²SCAN+rVV10 relaxation (8 atoms, 48 k-points, 5 steps): 16 s on 4 vCPUs (Intel Xeon).", "Our DFT code, r²SCAN+rVV10 single point with band energies (8 atoms, 48 k-points, bands at 98 k-points): 5 s on 16 vCPUs (Intel Xeon).", "Our DFT code, r²SCAN+rVV10 single point with band energies (8 atoms, 48 k-points, bands at 26 k-points): 9 s on 4 vCPUs (Intel Xeon)."]}}